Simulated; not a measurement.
{"guest": "Cu", "face": "Ni(100)", "about": "Cu in place of Ni, from the face inwards. That bears on whether it gathers at the face of a growing film of Ni, or is buried in it.", "method": "Plane-wave PAW DFT in VASP 6.6.1, with its usual datasets at 450 eV. rev-vdW-DF2 made the structures, from the proposals of the learned potential PET-MAD. RPBE, BEEF-vdW and r²SCAN+rVV10 are single points on those, with all lengths scaled to each one's own lattice. The face is an ideal one, in a small cell with no other defect, and energies are electronic unless they say otherwise. The slab is Ni63, 10.4 Å thick with its lowest 18 atoms held, in a cell of 0.55 nm² by 24 Å. Its k-mesh is 3×3 for structures and 5×5 for energies, which are extrapolated from a Gaussian smearing of 0.2 eV, and have a dipole correction. The slab is a ferromagnet in every run, and rev-vdW-DF2's nonlocal term has its form for spin. Against rev-vdW-DF2's, lengths are +1.8% in RPBE, +1.2% in BEEF-vdW, -0.6% in r²SCAN+rVV10. The guest is counted from solid Cu, and the atom that it replaces from ferromagnetic solid Ni.", "search": "One Ni atom was replaced in each of 4 of its planes. At each site, PET-MAD relaxed 32 starts up to 1.5 Å off the site, and DFT the lowest one or two that stayed within 2.4 Å of it and left the other atoms on theirs. Any structure in which whole planes of the film had slid was set aside, even if lower, since these values are for the unfaulted film. The guest may be lower between the atoms, on top of the face, or where a neighbour has filled the site, none of which is sought here, and nor is any barrier.", "known_errors": ["Our check against measurements, mostly quoted ones, had only lone atoms in pure metals, with no halogen and only two on a lattice site. It added the interstitials' zero-point energies. For the deepest H's energy against the enthalpy of solution in the bulk, in 14 cases (H), rev-vdW-DF2 was off by a mean 0.11 eV (24% of their mean size), and by 21% in the changes between them, which met our mark. The first figure is 42% in RPBE, 52% in BEEF-vdW and 23% in r²SCAN+rVV10. For the face's state against the deepest, beside the enthalpy of segregation, in 15 cases (C, S, Si and H), rev-vdW-DF2 was off by a mean 0.29 eV (23% of their mean size), and by 56% in the changes between them, which missed our mark. The first figure is 25% in RPBE, 25% in BEEF-vdW and 30% in r²SCAN+rVV10. Those on a lattice site were off by 0.70 eV (50%) and 0.75 eV (79%), against measurements that we had marked beforehand as weak.", "In random samples, the differences between a case's states and tops moved by a mean 0.01 eV (1% of their mean size) and at most 0.10 eV, in 174 cases, with two more k-points each way in rev-vdW-DF2. Lone atoms' formation energies then moved by a mean 0.01 eV (1% of their mean size) and at most 0.14 eV, in 171 cases. The Bader charges' grid wasn't tested.", "Our DFT code, a second code with its own datasets, differed on the energies between states and tops by a mean 0.02 eV (1% of their mean size) and at most 0.14 eV, in 122 cases, and in r²SCAN+rVV10 by a mean 0.02 eV (1% of their mean size) and at most 0.15 eV, in 122 cases. It didn't repeat the formation energies.", "On lattice sites, a larger slab moved those differences in rev-vdW-DF2 by a mean 0.11 eV (13% of their mean size) and at most 0.53 eV, in 18 cases, and the formation energies by a mean 0.09 eV (5% of their mean size) and at most 0.59 eV, in 20 cases.", "Between the atoms, a larger slab moved those differences in rev-vdW-DF2 by a mean 0.08 eV (4% of their mean size) and at most 0.37 eV, in 9 cases, and the formation energies by a mean 0.05 eV (4% of their mean size) and at most 0.20 eV, in 9 cases.", "With three times the starts, on the same potential, 1 of 119 states and 1 of 15 tops were new or over 0.05 eV lower."], "sites": [{"site_under_the_outermost_atoms_Å": 0.0, "the_guest_lies": "in the site", "formation_energy_eV": {"rev-vdW-DF2": -0.19, "RPBE": -0.17, "BEEF-vdW": -0.18, "r²SCAN+rVV10": -0.17, "range": "0.02 eV, 11% of their mean size", "signs": "agree"}, "energy_over_that_at_5.2_Å_eV": {"rev-vdW-DF2": -0.33, "RPBE": -0.32, "BEEF-vdW": -0.33, "r²SCAN+rVV10": -0.37, "range": "0.05 eV, 15% of their mean size", "signs": "agree"}, "in_rev-vdW-DF2": {"move_off_the_site_Å": 0.12, "height_over_the_clean_face's_outermost_atoms_Å": 0.12, "nearest_neighbours_Å": {"Ni": [2.49, 2.49, 2.49, 2.49, 2.51, 2.51, 2.51, 2.51]}, "bader_charge_e": 0.02, "largest_move_of_a_film_atom_Å": 0.02, "change_of_the_cell's_moment_μB": -0.9, "it_and_its_neighbours_Å": "Cu 0.00 0.00 0.12; Ni -2.49 0.00 0.00; Ni 0.00 2.49 0.00; Ni 0.00 -2.49 0.00; Ni 2.49 0.00 0.00; Ni -1.23 1.23 -1.68; Ni -1.23 -1.23 -1.68; Ni 1.23 -1.23 -1.68; Ni 1.23 1.23 -1.68"}}, {"site_under_the_outermost_atoms_Å": 1.7, "the_guest_lies": "in the site", "formation_energy_eV": {"rev-vdW-DF2": 0.21, "RPBE": 0.22, "BEEF-vdW": 0.2, "r²SCAN+rVV10": 0.26, "range": "0.06 eV, 27% of their mean size", "signs": "agree"}, "energy_over_that_at_5.2_Å_eV": {"rev-vdW-DF2": 0.07, "RPBE": 0.06, "BEEF-vdW": 0.06, "r²SCAN+rVV10": 0.06, "range": "0.01 eV, of values near zero", "signs": "agree"}, "in_rev-vdW-DF2": {"move_off_the_site_Å": 0.01, "height_over_the_clean_face's_outermost_atoms_Å": -1.68, "nearest_neighbours_Å": {"Ni": [2.46, 2.46, 2.46, 2.46, 2.47, 2.47, 2.47, 2.47, 2.49, 2.49, 2.49, 2.49]}, "bader_charge_e": 0.05, "largest_move_of_a_film_atom_Å": 0.04, "change_of_the_cell's_moment_μB": -0.9, "it_and_its_neighbours_Å": "Cu 0.00 0.00 -1.68; Ni 1.24 1.24 0.04; Ni 1.24 -1.24 0.04; Ni -1.24 1.24 0.04; Ni -1.24 -1.24 0.04; Ni 0.00 2.47 -1.66; Ni 2.47 0.00 -1.66; Ni -2.47 0.00 -1.66; Ni 0.00 -2.47 -1.66; Ni 1.24 1.24 -3.44; Ni -1.24 1.24 -3.44; Ni 1.24 -1.24 -3.44; Ni -1.24 -1.24 -3.44"}}, {"site_under_the_outermost_atoms_Å": 3.4, "the_guest_lies": "in the site", "formation_energy_eV": {"rev-vdW-DF2": 0.17, "RPBE": 0.18, "BEEF-vdW": 0.17, "r²SCAN+rVV10": 0.21, "range": "0.04 eV, 22% of their mean size", "signs": "agree"}, "energy_over_that_at_5.2_Å_eV": {"rev-vdW-DF2": 0.03, "RPBE": 0.02, "BEEF-vdW": 0.03, "r²SCAN+rVV10": 0.01, "range": "0.02 eV, of values near zero", "signs": "too near zero to tell"}, "in_rev-vdW-DF2": {"move_off_the_site_Å": 0.02, "height_over_the_clean_face's_outermost_atoms_Å": -3.43, "nearest_neighbours_Å": {"Ni": [2.48, 2.48, 2.48, 2.48, 2.49, 2.49, 2.49, 2.49, 2.5, 2.5, 2.5, 2.5]}, "bader_charge_e": 0.04, "largest_move_of_a_film_atom_Å": 0.04, "change_of_the_cell's_moment_μB": -0.9, "it_and_its_neighbours_Å": "Cu 0.00 0.00 -3.43; Ni 0.00 2.48 -3.43; Ni 2.48 0.00 -3.43; Ni -2.48 0.00 -3.43; Ni 0.00 -2.48 -3.43; Ni 1.24 1.24 -5.19; Ni -1.24 1.24 -5.19; Ni 1.24 -1.24 -5.19; Ni -1.24 -1.24 -5.19; Ni 1.24 -1.24 -1.65; Ni 1.24 1.24 -1.65; Ni -1.24 1.24 -1.65; Ni -1.24 -1.24 -1.65"}}, {"site_under_the_outermost_atoms_Å": 5.2, "the_guest_lies": "in the site", "formation_energy_eV": {"rev-vdW-DF2": 0.15, "RPBE": 0.15, "BEEF-vdW": 0.14, "r²SCAN+rVV10": 0.2, "range": "0.06 eV, 38% of their mean size", "signs": "agree"}, "in_rev-vdW-DF2": {"move_off_the_site_Å": 0.01, "height_over_the_clean_face's_outermost_atoms_Å": -5.18, "nearest_neighbours_Å": {"Ni": [2.48, 2.48, 2.48, 2.48, 2.49, 2.49, 2.49, 2.49, 2.49, 2.49, 2.49, 2.49]}, "bader_charge_e": 0.04, "largest_move_of_a_film_atom_Å": 0.03, "change_of_the_cell's_moment_μB": -0.9, "it_and_its_neighbours_Å": "Cu 0.00 0.00 -5.18; Ni 0.00 2.48 -5.18; Ni -2.48 0.00 -5.18; Ni 2.48 0.00 -5.18; Ni 0.00 -2.48 -5.18; Ni -1.24 1.24 -3.42; Ni -1.24 -1.24 -3.42; Ni 1.24 1.24 -3.42; Ni 1.24 -1.24 -3.42; Ni -1.24 1.24 -6.95; Ni 1.24 1.24 -6.95; Ni -1.24 -1.24 -6.95; Ni 1.24 -1.24 -6.95"}}], "run_times": ["rev-vdW-DF2 single points on a crystal at several volumes in VASP, 2 runs (1 atoms): 356 to 406 s each on 16 vCPUs (AMD EPYC).", "RPBE single points on a crystal at several volumes in VASP, 2 runs (1 atoms): 24 to 41 s each on 16 vCPUs (AMD EPYC).", "BEEF-vdW single points on a crystal at several volumes in VASP, 2 runs (1 atoms): 333 to 380 s each on 16 vCPUs (AMD EPYC).", "r²SCAN+rVV10 single points on a crystal at several volumes in VASP, 2 runs (1 atoms): 81 to 106 s each on 16 vCPUs (AMD EPYC).", "a search with the learned potential PET-MAD, 5 runs (63 atoms): 45 to 73 s each on 16 vCPUs (AMD EPYC, Intel Xeon).", "rev-vdW-DF2 relaxation of a slab in VASP, with the learned potential PET-MAD choosing the steps, 6 runs (63 atoms): 1,703 to 4,253 s each on 16 vCPUs (AMD EPYC, Intel Xeon).", "rev-vdW-DF2 single point on a slab in VASP, with Bader's charges by critic2, 5 runs (63 atoms): 2,855 to 9,004 s each on 16 vCPUs (AMD EPYC, Intel Xeon).", "RPBE, BEEF-vdW and r²SCAN+rVV10 single points on a slab in VASP, 5 runs (63 atoms): 12,694 to 16,119 s each on 16 vCPUs (AMD EPYC, Intel Xeon)."]}